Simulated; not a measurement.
{"formula": "Ca4Au3Ge", "space_group": "Pmm2", "property": "Bader charges", "method": {"name": "r²SCAN, with Bader's analysis of the density", "program": "our DFT code", "known_error": "In our tests on over 100 crystals, our DFT code's and VASP's mean charges of an element differed by 0.01 e in the median, and by about 0.3 e at most, in perchlorates, where our DFT code's match a calculation with all the electrons."}, "notes": ["Sites are numbered by element in the order of the structure's list, and are given only where an element's atoms differ by 0.05 e or more.", "A Bader charge is not an oxidation state: in a salt it's usually smaller, and in an alloy it also counts how the atoms share the space.", "Our own script averages the atoms' charges, and gives any maximum of the density on a bond between two like atoms of a non-metal or metalloid to those atoms.", "Electrons between the atoms, as in an electride, count as an atom's unless the density has a maximum there.", "The values leave out spin–orbit coupling."], "structure": {"cell": {"a": 3.957, "b": 4.562, "c": 11.105}, "sites": [["Ca", "1a", 0, 0, 0], ["Ca", "1b", 0, 0.5, 0.2764], ["Ca", "1c", 0.5, 0, 0.4923], ["Ca", "1d", 0.5, 0.5, 0.7804], ["Au", "1a", 0, 0, 0.7163], ["Au", "1b", 0, 0.5, 0.5591], ["Au", "1c", 0.5, 0, 0.2144], ["Ge", "1d", 0.5, 0.5, 0.0578]], "relaxed_in": "r²SCAN", "starting_structure": "a calculated one from the Alexandria database"}, "values": {"mean_charges_e": {"Ca": 1.39, "Au": -1.4, "Ge": -1.38}, "charges_of_unlike_sites_e": {"Au1": -1.32, "Au2": -1.34, "Au3": -1.53}, "mean_basin_volumes_Å3": {"Ca": 14.7, "Au": 35.6, "Ge": 34.8}}, "ground_state": {"method": "r²SCAN", "program": "our DFT code", "energy_above_hull_meV_per_atom": 41, "magnetic_order": "none"}, "run_times": {"this_property": ["Our DFT code, r²SCAN single point with Bader charges (8 atoms, 432 k-points): 35 s on 4 vCPUs (AMD EPYC)."]}}